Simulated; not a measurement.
{"formula": "K2Ru(OH)6", "space_group": "P-1", "property": "refractive index and optical absorption", "method": {"name": "r²SCAN by independent particles, moved to HSE06's gap, without excitons, local fields, phonons or spin–orbit coupling", "program": "dft", "known_error": "We have no test on magnets, and in our tests on 54 other crystals with direct gaps over 1.2 eV, it missed the refractive index measured below the gap by 3% on average."}, "notes": ["The onsets share the error of HSE06's gap. In our one test on a magnet of a 4d or 5d metal HSE06's gap was about 2 eV wider than the measured one, and in 44 magnetic insulators of 3d metals it missed by 0.7 eV on average.", "The remaining notes are on the crystal's structure and ground state.", "r²SCAN can choose the wrong magnetic order, or give one to a crystal that really has none."], "caution": "Some of these results are doubtful; see the notes after them.", "values": {"refractive_index_at_long_wavelengths": 1.77, "electronic_permittivity": 3.15, "refractive_index_at_589_nm": 1.84, "refractive_index_at_589_nm_by_polarisation": {"at 42° from c": 1.8, "at 48° from b": 1.8, "at 18° from a": 1.9}, "birefringence_at_long_wavelengths": 0.058, "birefringence_at_589_nm": 0.104, "abbe_number": null, "onset_of_direct_absorption_at_1_per_μm_eV": 2.5, "onset_above_band_gap_eV": 0.16, "onset_of_direct_absorption_at_10_per_μm_eV": 4.92, "direct_absorption_at_589_nm_per_μm": 0, "efficiency_of_an_ideal_solar_cell_0.5_μm_thick_by_direct_absorption_percent": 8.3}, "structure": {"cell": {"a": 5.567, "b": 5.578, "c": 5.636, "alpha": 70.88, "beta": 69.29, "gamma": 70.15}, "sites": [["K", "2i", 0.2956, 0.2731, 0.293], ["Ru", "1a", 0, 0, 0], ["O", "2i", 0.1812, 0.8156, 0.706], ["O", "2i", 0.188, 0.2825, 0.7992], ["O", "2i", 0.2981, 0.8001, 0.1693], ["H", "2i", 0.1874, 0.629, 0.7712], ["H", "2i", 0.229, 0.7969, 0.3551], ["H", "2i", 0.366, 0.2295, 0.8241]], "relaxed_in": "r²SCAN", "starting_structure": "a calculated one from the Open Quantum Materials Database"}, "ground_state": {"method": "r²SCAN", "program": "dft", "energy_above_hull_meV_per_atom": 5, "magnetic_order": "antiferromagnetic"}, "notes_on_the_results": {"notes": ["Every transition is moved up by 1.66 eV, which makes the least direct gap 2.49 eV, as in HSE06. The band gap in HSE06 is 2.34 eV, and without phonons nothing is absorbed between the two.", "The transition across r²SCAN's least direct gap is forbidden or nearly so: its Kane energy 2|p|²/m is under 0.01 eV. No transition at that point up to 3.0 eV higher has a mean Kane energy of 1 eV.", "Some polarisation reaches 1 per μm at 2.49 eV, and each has done so by 3.24 eV. But they don't all reach it at once until 3.72 eV.", "Up to 9 eV, the mean ε₂, smoothed by 0.1 eV, has 5 peaks, of which the lowest in energy and the most prominent are 0.51 at 2.6 eV, 3.5 at 5.2 eV, 3.3 at 7.4 eV and 4.1 at 7.9 eV.", "The mean index rises by 0.1721 from 656 to 486 nm, for an Abbe number of 4.9, which doesn't count, since the crystal absorbs at or near those wavelengths.", "Sunlight (AM1.5G) offers 8.4 mA/cm² above the band gap of 2.34 eV, of which a film 500 nm thick on a mirror, with no reflection at its front, absorbs 4.5 by direct transitions. With only the radiative loss of a perfect absorber with that gap, a film's efficiency would be 8.3%. That is as uncertain as the absorption near the edge.", "The shift exceeds the gap that it corrects, so the strength of the absorption near the edge is uncertain. Where that absorption is strong, the index is uncertain too, even at long wavelengths. In a magnet one shift for all transitions is crude, and those within an ion's own shell, which colour many such crystals, are missing.", "The remaining notes are on the crystal's structure and ground state.", "The crystal's relaxation began in space group R-3 with 15 atoms in the primitive cell, and didn't keep that symmetry.", "Without a U, the gap in r²SCAN of a compound with moments on an open d shell can be several times too narrow.", "The ground state leaves out spin–orbit coupling, which is strong on Ru, and can change or remove the moments, and with them the order and any gap."]}, "run_times": {"this_property": ["HSE06 single point with band energies (30 atoms, 30 k-points, bands at 6 k-points, spin-polarised): 1.8 min on 16 vCPUs (Intel Xeon).", "r²SCAN single point with independent-particle optics (30 atoms, 140 k-points, 159 bands, k·p interpolation between the k-points, spin-polarised): 1.7 min on 16 vCPUs (Intel Xeon).", "r²SCAN single point with independent-particle optics (30 atoms, 140 k-points, 1 k-point for the optics, 47 empty bands, spin-polarised): 73 s on 16 vCPUs (Intel Xeon).", "Together these used 75 vCPU-minutes."]}}